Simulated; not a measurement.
{"film": "amorphous In–Zn oxide (In:Zn = 1:1)", "defect": "none", "method": "Plane-wave PAW DFT in VASP 6.6.1, with the potentials In_d, Ga_d_GW, Zn, O and H, at 450 eV, in a periodic amorphous cell of about 72 metal atoms, made self-consistent at the one k-point (¼, ¼, ¼). Each run begins with a rough one in PBEsol, which in a charged cell gives a BRMIX warning, as it starts from neutral atoms. Every run is a single point at a structure that r²SCAN relaxed in our DFT code, in a cell that a learned potential had quenched. The O K edge is the absorption of X-rays by one O's 1s electron, in the dipole approximation, as the mean of three polarisations. The cell is made self-consistent, without spin, with a whole 1s electron or half of one taken from that O and from the cell, in the meta-GGA r²SCAN or LAK. With that density held, the empty levels are found at four special k-points. A line's energy is its level, plus the cost in total energy of the whole hole in the same functional, plus one constant for each method, which puts crystalline ZnO's highest peak at 537.6 eV, the median of seven published spectra, which span 1.1 eV. Lines are Gaussians, 1 eV wide at half height, and there are no vibrations or excitations of a second electron. Everything is for 528 to 548 eV. The edge is where the cross-section first reaches 0.25 Mb, the mean energy is weighted by it, and a peak is a maximum that stands out by 3% of the highest. An initial-state shift is the depth of r²SCAN's 1s level with no hole, less the mean in the perfect cell. The O were drawn at random. In, Ga and Zn count as bonded to O within 2.65, 2.35 and 2.5 Å, and to H within 2.45, 2.2 and 2.25, and H to O within 1.3.", "film's_making": "The film is modelled by 7 cubic, periodic and stoichiometric cells of 162 atoms, with no surface and no hydrogen of their own. A learned potential cooled each from a melt, at 10 K/ps from 1,900 to 700 K, at no pressure. 5 more of this film's cells were dropped for beginning to crystallise. r²SCAN relaxed the cells to zero pressure, though a cube keeps a shear stress of about 1 GPa, and aged them: it put a vacancy (neutral, and +2) or a proton at each O, or a hydride beside each metal atom, relaxed, undid that and relaxed again, and kept any form that was over 0.04 eV lower with no O–O or metal–metal bond. A wider search can still find lower ones. A sputtered or ALD film isn't made so, and its structure may differ.", "known_errors": "At three sites in r²SCAN with a whole hole, a 3×3×3 mesh in place of the four k-points changed the cross-section by 1% on average, and moved the edge and peaks by at most 0.1 eV, though a faint peak can come or go. No larger cell was tried, and no second code has repeated a spectrum.", "lab_check": "Six measured peaks of crystalline β-Ga₂O₃, In₂O₃ and Mg(OH)₂ were compared with our nearest ones. On the scale that we had fixed beforehand, from the highest peaks of ZnO and MgO, r²SCAN's with a whole hole were 1.0 eV off on average, or 30% of the peaks' spacing, which misses our bar of 15%. That matched different peaks of MgO, so after seeing the spectra we set the scale here on ZnO alone. On it the miss is 0.5 eV (15%) with a whole hole in either functional, which is no fresh test. Half a hole does as well on the oxides, but gives no separate first peak in the hydroxide. The heights weren't checked, and we found no measured spectrum of a film like these or of a defect.", "series": "O K edges: perfect cells of amorphous In–Zn oxide (In:Zn = 1:1)", "cell": {"name": "cell 3", "atoms": "In36 Zn36 O90", "side_Å": 12.68, "film's_density_g/cm³": 6.32}, "atoms": [{"O": "atom 120", "neighbours_(and_how_many_O_each_metal_has)": "Zn at 1.95 Å (4 O), Zn at 2.04 Å (4 O), In at 2.21 Å (5 O), In at 2.23 Å (6 O)", "initial-state_shift_in_r²SCAN_eV": -0.09, "cross-section_in_Mb_at_every_0.5_eV_from_528_eV": {"r²SCAN, whole hole": "0.00 0.00 0.00 0.00 0.01 0.02 0.05 0.13 0.31 0.55 0.82 1.05 1.02 0.82 0.68 0.70 0.83 0.82 0.81 0.85 0.79 0.71 0.69 0.67 0.61 0.50 0.39 0.34 0.33 0.32 0.30 0.30 0.30 0.31 0.33 0.37 0.39 0.40 0.38 0.36 0.36"}, "peaks_in_eV_(and_Mb)": {"r²SCAN, whole hole": "533.7 (1.08), 536.2 (0.84), 537.5 (0.85), 546.5 (0.40)", "r²SCAN, half a hole": "533.7 (1.07), 537.3 (1.04), 546.1 (0.47)", "LAK, whole hole": "533.6 (1.03), 536.1 (0.83), 537.5 (0.80), 546.5 (0.39)"}, "edge_eV": {"r²SCAN, whole hole": 531.87, "r²SCAN, half a hole": 531.65, "LAK, whole hole": 531.81}, "mean_energy_eV": {"r²SCAN, whole hole": 538.39, "r²SCAN, half a hole": 538.57, "LAK, whole hole": 538.35}}, {"O": "atom 89", "neighbours_(and_how_many_O_each_metal_has)": "Zn at 1.93 Å (5 O), Zn at 1.98 Å (4 O), Zn at 2.01 Å (4 O), In at 2.25 Å (6 O)", "initial-state_shift_in_r²SCAN_eV": -0.1, "cross-section_in_Mb_at_every_0.5_eV_from_528_eV": {"r²SCAN, whole hole": "0.00 0.00 0.00 0.00 0.01 0.03 0.06 0.14 0.27 0.45 0.65 0.82 0.94 0.91 0.79 0.73 0.77 0.88 0.94 0.97 0.92 0.80 0.65 0.54 0.48 0.46 0.46 0.44 0.41 0.38 0.34 0.31 0.30 0.30 0.30 0.31 0.35 0.39 0.41 0.41 0.38"}, "peaks_in_eV_(and_Mb)": {"r²SCAN, whole hole": "534.1 (0.95), 537.5 (0.97), 547.3 (0.42)", "r²SCAN, half a hole": "534.0 (0.97), 537.6 (1.24), 547.0 (0.48)", "LAK, whole hole": "534.1 (0.92), 537.6 (0.93), 547.3 (0.40)"}, "edge_eV": {"r²SCAN, whole hole": 531.94, "r²SCAN, half a hole": 531.79, "LAK, whole hole": 531.87}, "mean_energy_eV": {"r²SCAN, whole hole": 538.52, "r²SCAN, half a hole": 538.73, "LAK, whole hole": 538.47}}, {"O": "atom 139", "neighbours_(and_how_many_O_each_metal_has)": "Zn at 1.97 Å (4 O), In at 2.17 Å (6 O), In at 2.17 Å (6 O), In at 2.22 Å (5 O)", "initial-state_shift_in_r²SCAN_eV": -0.06, "cross-section_in_Mb_at_every_0.5_eV_from_528_eV": {"r²SCAN, whole hole": "0.00 0.00 0.00 0.00 0.01 0.03 0.07 0.16 0.33 0.53 0.75 0.90 0.92 0.86 0.74 0.69 0.68 0.65 0.67 0.75 0.74 0.76 0.81 0.75 0.68 0.62 0.56 0.50 0.45 0.45 0.43 0.34 0.28 0.27 0.29 0.28 0.29 0.32 0.33 0.34 0.32"}, "peaks_in_eV_(and_Mb)": {"r²SCAN, whole hole": "533.9 (0.93), 539.0 (0.81)", "r²SCAN, half a hole": "533.8 (0.96), 538.7 (0.99), 546.9 (0.39)", "LAK, whole hole": "533.9 (0.92), 539.0 (0.78)"}, "edge_eV": {"r²SCAN, whole hole": 531.77, "r²SCAN, half a hole": 531.56, "LAK, whole hole": 531.76}, "mean_energy_eV": {"r²SCAN, whole hole": 538.47, "r²SCAN, half a hole": 538.66, "LAK, whole hole": 538.48}}, {"O": "atom 95", "neighbours_(and_how_many_O_each_metal_has)": "Zn at 1.93 Å (4 O), Zn at 1.96 Å (4 O), Zn at 2.01 Å (4 O), In at 2.22 Å (6 O)", "initial-state_shift_in_r²SCAN_eV": -0.21, "cross-section_in_Mb_at_every_0.5_eV_from_528_eV": {"r²SCAN, whole hole": "0.00 0.00 0.00 0.00 0.00 0.02 0.04 0.09 0.20 0.39 0.60 0.78 0.88 0.92 0.84 0.81 0.81 0.85 0.97 1.02 0.88 0.73 0.73 0.70 0.64 0.59 0.53 0.46 0.37 0.32 0.31 0.29 0.26 0.25 0.28 0.32 0.31 0.30 0.30 0.31 0.33"}, "peaks_in_eV_(and_Mb)": {"r²SCAN, whole hole": "534.4 (0.92), 537.4 (1.03)", "r²SCAN, half a hole": "537.3 (1.21), 545.2 (0.37)", "LAK, whole hole": "534.3 (0.88), 537.4 (0.99)"}, "edge_eV": {"r²SCAN, whole hole": 532.14, "r²SCAN, half a hole": 531.96, "LAK, whole hole": 532.09}, "mean_energy_eV": {"r²SCAN, whole hole": 538.42, "r²SCAN, half a hole": 538.68, "LAK, whole hole": 538.39}}, {"O": "atom 94", "neighbours_(and_how_many_O_each_metal_has)": "Zn at 1.93 Å (5 O), In at 2.12 Å (6 O), In at 2.15 Å (6 O), In at 2.27 Å (6 O)", "initial-state_shift_in_r²SCAN_eV": -0.18, "cross-section_in_Mb_at_every_0.5_eV_from_528_eV": {"r²SCAN, whole hole": "0.00 0.00 0.00 0.00 0.00 0.02 0.06 0.13 0.25 0.47 0.77 0.96 0.91 0.75 0.71 0.70 0.65 0.64 0.75 0.88 0.86 0.79 0.70 0.62 0.57 0.56 0.63 0.67 0.58 0.44 0.36 0.34 0.34 0.33 0.29 0.27 0.28 0.27 0.25 0.26 0.28"}, "peaks_in_eV_(and_Mb)": {"r²SCAN, whole hole": "533.6 (0.97), 537.6 (0.89), 541.4 (0.67)", "r²SCAN, half a hole": "533.7 (1.01), 537.8 (1.02), 541.1 (0.93)", "LAK, whole hole": "533.6 (0.94), 537.6 (0.85), 541.4 (0.64)"}, "edge_eV": {"r²SCAN, whole hole": 532.01, "r²SCAN, half a hole": 531.89, "LAK, whole hole": 531.98}, "mean_energy_eV": {"r²SCAN, whole hole": 538.47, "r²SCAN, half a hole": 538.7, "LAK, whole hole": 538.46}}, {"O": "atom 97", "neighbours_(and_how_many_O_each_metal_has)": "Zn at 1.98 Å (4 O), Zn at 1.99 Å (4 O), In at 2.12 Å (6 O), In at 2.38 Å (6 O)", "initial-state_shift_in_r²SCAN_eV": 0.01, "cross-section_in_Mb_at_every_0.5_eV_from_528_eV": {"r²SCAN, whole hole": "0.00 0.00 0.00 0.00 0.01 0.02 0.06 0.14 0.32 0.57 0.89 1.18 1.28 1.03 0.72 0.66 0.66 0.63 0.59 0.58 0.67 0.73 0.66 0.57 0.48 0.44 0.47 0.46 0.42 0.42 0.42 0.41 0.38 0.35 0.32 0.29 0.30 0.34 0.35 0.35 0.35"}, "peaks_in_eV_(and_Mb)": {"r²SCAN, whole hole": "533.9 (1.29), 538.4 (0.73)", "r²SCAN, half a hole": "534.0 (1.32), 538.2 (0.86)", "LAK, whole hole": "533.7 (1.23), 538.5 (0.70)"}, "edge_eV": {"r²SCAN, whole hole": 531.84, "r²SCAN, half a hole": 531.7, "LAK, whole hole": 531.8}, "mean_energy_eV": {"r²SCAN, whole hole": 538.3, "r²SCAN, half a hole": 538.45, "LAK, whole hole": 538.26}}, {"O": "atom 72", "neighbours_(and_how_many_O_each_metal_has)": "Zn at 1.91 Å (4 O), In at 2.15 Å (5 O), In at 2.19 Å (6 O), In at 2.20 Å (6 O)", "initial-state_shift_in_r²SCAN_eV": 0.23, "cross-section_in_Mb_at_every_0.5_eV_from_528_eV": {"r²SCAN, whole hole": "0.00 0.00 0.00 0.00 0.00 0.01 0.04 0.11 0.29 0.59 0.90 1.01 0.89 0.76 0.65 0.58 0.55 0.59 0.70 0.74 0.72 0.75 0.84 0.92 0.88 0.71 0.53 0.43 0.41 0.39 0.34 0.29 0.26 0.24 0.24 0.26 0.27 0.27 0.26 0.25 0.29"}, "peaks_in_eV_(and_Mb)": {"r²SCAN, whole hole": "533.4 (1.01), 539.6 (0.92)", "r²SCAN, half a hole": "533.8 (1.03), 539.8 (1.15)", "LAK, whole hole": "533.4 (0.97), 539.6 (0.87)"}, "edge_eV": {"r²SCAN, whole hole": 531.91, "r²SCAN, half a hole": 531.69, "LAK, whole hole": 531.87}, "mean_energy_eV": {"r²SCAN, whole hole": 538.31, "r²SCAN, half a hole": 538.49, "LAK, whole hole": 538.32}}, {"O": "atom 101", "neighbours_(and_how_many_O_each_metal_has)": "Zn at 1.87 Å (4 O), Zn at 2.01 Å (5 O), In at 2.18 Å (6 O), In at 2.18 Å (6 O)", "initial-state_shift_in_r²SCAN_eV": 0.44, "cross-section_in_Mb_at_every_0.5_eV_from_528_eV": {"r²SCAN, whole hole": "0.00 0.00 0.00 0.00 0.00 0.00 0.02 0.08 0.22 0.41 0.67 0.93 1.01 0.92 0.81 0.67 0.62 0.69 0.79 0.86 0.93 0.93 0.86 0.71 0.57 0.53 0.49 0.45 0.43 0.39 0.34 0.32 0.31 0.29 0.27 0.28 0.28 0.28 0.28 0.28 0.28"}, "peaks_in_eV_(and_Mb)": {"r²SCAN, whole hole": "533.9 (1.02), 538.3 (0.94)", "r²SCAN, half a hole": "534.2 (1.03), 538.5 (1.16)", "LAK, whole hole": "533.8 (0.99), 538.3 (0.90)"}, "edge_eV": {"r²SCAN, whole hole": 532.1, "r²SCAN, half a hole": 531.95, "LAK, whole hole": 532.02}, "mean_energy_eV": {"r²SCAN, whole hole": 538.4, "r²SCAN, half a hole": 538.63, "LAK, whole hole": 538.35}}], "mean_spectrum_of_those_atoms": {"cross-section_in_Mb_at_every_0.5_eV_from_528_eV": {"r²SCAN, whole hole": "0.00 0.00 0.00 0.00 0.00 0.02 0.05 0.12 0.27 0.49 0.76 0.95 0.98 0.87 0.74 0.69 0.70 0.72 0.78 0.83 0.81 0.78 0.74 0.69 0.61 0.55 0.51 0.47 0.43 0.39 0.35 0.32 0.30 0.29 0.29 0.30 0.31 0.32 0.32 0.32 0.32", "r²SCAN, half a hole": "0.00 0.00 0.00 0.01 0.02 0.05 0.10 0.19 0.31 0.49 0.73 0.94 1.01 0.92 0.79 0.75 0.75 0.80 0.91 0.99 0.98 0.96 0.93 0.87 0.81 0.74 0.68 0.62 0.56 0.50 0.44 0.39 0.37 0.35 0.35 0.36 0.37 0.37 0.36 0.36 0.36", "LAK, whole hole": "0.00 0.00 0.00 0.00 0.01 0.02 0.05 0.13 0.29 0.51 0.77 0.94 0.95 0.84 0.72 0.68 0.68 0.69 0.75 0.79 0.77 0.74 0.71 0.66 0.59 0.53 0.49 0.45 0.42 0.38 0.35 0.32 0.30 0.29 0.28 0.29 0.30 0.32 0.31 0.31 0.32"}, "peaks_in_eV_(and_Mb)": {"r²SCAN, whole hole": "533.8 (0.99), 537.6 (0.83)", "r²SCAN, half a hole": "533.9 (1.01), 537.6 (0.99)", "LAK, whole hole": "533.7 (0.96), 537.6 (0.79)"}, "edge_eV": {"r²SCAN, whole hole": 531.94, "r²SCAN, half a hole": 531.77, "LAK, whole hole": 531.89}, "mean_energy_eV": {"r²SCAN, whole hole": 538.41, "r²SCAN, half a hole": 538.61, "LAK, whole hole": 538.38}}, "run_times": ["r²SCAN ground state, with core levels and field gradients, in VASP (162 atoms): 647 s on 16 vCPUs (AMD EPYC).", "r²SCAN single point with a core hole, and its absorption at that density, in VASP, 8 runs (162 atoms): 1,475 to 2,095 s each on 16 vCPUs (AMD EPYC, Intel Xeon).", "r²SCAN single point with half a core hole, and its absorption at that density, in VASP, 8 runs (162 atoms): 1,492 to 2,228 s each on 16 vCPUs (AMD EPYC, Intel Xeon).", "LAK single point with a core hole, and its absorption at that density, in VASP, 8 runs (162 atoms): 1,336 to 3,194 s each on 16 vCPUs (AMD EPYC, Intel Xeon).", "LAK ground state, with core levels and field gradients, in VASP (162 atoms): 721 s on 16 vCPUs (Intel Xeon)."]}